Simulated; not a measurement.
{"formula": "LaNi", "space_group": "Cmcm", "property": "relaxed structure and ground state", "method": {"name": "r²SCAN", "program": "dft", "in_general": "The crystal is relaxed with density functional theory in a plane-wave PAW code, using r²SCAN, a meta-GGA functional, with spin. DFT starts from a learned potential's guess (PET-MAD or PET-OMat) where that lies near the starting structure, and from the starting structure too where the guess goes far. A few collinear magnetic orders are tried wherever a moment survives, and the relaxation keeps the starting symmetry unless such an order lowers it. All this is at 0 K, for perfectly ordered crystals, without zero-point energy, spin–orbit coupling, a Hubbard U or long-range dispersion forces."}, "values": {"volume_Å3_per_atom": 22.74, "density_g_per_cm3": 7.21, "formation_energy_eV_per_atom": -0.264, "cohesive_energy_eV_per_atom": 4.56, "band_gap_eV": 0.0, "magnetic_order": "none"}, "structure": {"cell": {"a": 3.82, "b": 11.038, "c": 4.315}, "sites": [["La", "4c", 0, 0.1327, 0.25], ["Ni", "4c", 0, 0.4273, 0.25]], "relaxed_in": "r²SCAN", "starting_structure": "a calculated one from the Materials Project", "before_relaxation": {"space_group": "Cmcm", "cell": {"a": 3.81, "b": 10.904, "c": 4.363}, "sites": [["La", "4c", 0, 0.1335, 0.25], ["Ni", "4c", 0, 0.4272, 0.25]]}}, "notes_on_the_results": {"notes": ["Relaxed LaNi: space group Cmcm, 4 atoms in the primitive cell, 22.74 Å³ per atom, 7.21 g/cm³", "Neighbours: La has 7 Ni (6 at 2.96 and 1 at 3.25 Å) and 8 La (2 at 3.64, 2 at 3.82 and 4 at 3.87 Å). Ni has 2 Ni at 2.69 Å and 7 La (6 at 2.96 and 1 at 3.25 Å).", "Formation energy: −0.264 eV per atom, from double hcp La (space group P6_3/mmc) and ferromagnetic fcc Ni (space group Fm-3m).", "Cohesive energy: 4.56 eV per atom, from free atoms. The elements' own are La 3.93, Ni 4.65. The calculated values leave out spin–orbit coupling, which lowers the cohesive energy of this crystal by 0.09 eV per atom, to 4.47. That estimate has only the changes in the elements' own cohesive energies.", "Magnetism: no moments. No lower state came from starting with parallel or opposed spins.", "Band gap (r²SCAN): none, so it is a metal. The density of states at the Fermi level, averaged over about 0.1 eV, is 0.79 per eV per atom."]}, "run_times": {"this_calculation": ["r²SCAN single point, 11 runs: from 7 s (4 atoms, 120 k-points, spin-polarised) to 35 s (8 atoms, 192 k-points, spin-polarised, light settings) on 4 vCPUs (Intel Xeon), summing to 3.2 min.", "r²SCAN relaxation (4 atoms, 400 k-points, 7 steps): 10 s on 4 vCPUs (AMD EPYC 9R45).", "r²SCAN relaxation (4 atoms, 2,352 k-points, 6 steps): 36 s on 16 vCPUs (Intel Xeon).", "r²SCAN single point with band energies (4 atoms, 480 k-points, bands at 369 k-points): 21 s on 4 vCPUs (Intel Xeon).", "Together these used 25 vCPU-minutes."]}}